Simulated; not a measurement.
{"formula": "BaZrO3", "space_group": "Pm-3m", "property": "the electronic and static permittivities, Born charges and optical vibrations at Γ", "method": {"name": "the dielectric response, starting from the crystal as relaxed in r²SCAN+D4", "program": "our DFT code", "run_in": "r²SCAN+D4", "as_run": ["Our DFT code calculated the response to a field by perturbation theory in r²SCAN, and the vibrations at Γ from displacements in r²SCAN+D4, for the relaxed crystal."], "by_quantity": ["birefringence: r²SCAN, of the electrons alone, at long wavelengths; in size", "electronic permittivity: r²SCAN", "refractive index: r²SCAN, of the electrons alone, at long wavelengths"], "in_general": "Perturbation theory gives the electronic permittivity and, except in most magnets, the Born charges. Where it can't take the ground state's functional, another stands in. Harmonic vibrations give the ions' part. Against measurements, r²SCAN's electronic permittivity was typically 5% off (HSE06's 2%), at worst 31% high or 66% low, and the top frequency 3%. Across 120 crystals, r²SCAN's static permittivity was typically 4% off below 20, and 21% above. Our DFT code gives the electrons' response and force constants. A repeat uses VASP. Our own scripts take slopes where runs give only forces or Berry phases, impose symmetry and sum rules, find the modes, and apply Gonze and Lee's formulas."}, "notes": ["Our DFT code calculated the response to a field by perturbation theory in r²SCAN, and the vibrations at Γ from displacements in r²SCAN+D4, for the relaxed crystal."], "structure": {"cell": {"a": 4.198}, "sites": [["Ba", "1a", 0, 0, 0], ["Zr", "1b", 0.5, 0.5, 0.5], ["O", "3c", 0, 0.5, 0.5]], "relaxed_in": "r²SCAN+D4", "starting_structure": "a measured one from the Crystallography Open Database"}, "values": {"electronic_permittivity": "4.48 (in r²SCAN)", "static_permittivity": 53.3, "refractive_index": "2.117 (in r²SCAN)", "birefringence": "0 (in r²SCAN)", "lowest_optical_vibration_at_Γ_in_cm⁻¹": 105, "highest_vibration_at_Γ_without_the_longitudinal_shift_in_cm⁻¹": 501, "highest_vibration_at_Γ_with_the_longitudinal_shift_in_cm⁻¹": 697}, "notes_on_the_results": {"notes": ["Electronic permittivity ε∞, with the ions held: 4.48. Well below the gap and above the vibrations, the mean gives a refractive index of 2.117.", "Born charges in e, as means over directions: Ba +2.71, Zr +6.01, O −2.91 (principal values −4.73, −2.00 and −2.00).", "Static permittivity, with the ions free and the cell held: 53.3. Of the 48.8 that the ions add to the mean, 28.2 comes from the vibration at 105 cm⁻¹ (kinetic energy 45% Ba, 43% O and 12% Zr) and 18.6 from that at 200 cm⁻¹ (54% Zr and 41% O). The polar vibrations' mean frequency, weighted by what each adds and taken over inverse squares, is 127 cm⁻¹.", "Optical vibrations at Γ, without the longitudinal shift, in cm⁻¹: 105* (×3), 198 (×3), 200* (×3), 501* (×3). Those marked * are infrared-active. The lowest one's kinetic energy is 45% Ba, 43% O and 12% Zr, and the highest one's 99% O. With the field that a long polar wave brings, the highest frequency in any direction is 697 cm⁻¹, and that vibration's kinetic energy is 86% O and 12% Zr."]}, "run_times": {"this_calculation": ["Our DFT code, r²SCAN+D4 finite-difference Γ-point phonons with their ground state (5 atoms, 128 k-points): 14 s on 4 vCPUs (Intel Xeon).", "Our DFT code, r²SCAN DFPT permittivity and Born charges with their ground state (5 atoms, 128 k-points, 128-point k-mesh for the field's response in a reduced basis): 27 s on 4 vCPUs (Intel Xeon).", "Together these used 2.7 vCPU-minutes."]}}